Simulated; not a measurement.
{"formula": "Hf2AgZn6", "space_group": "P6/mmm", "property": "Bader charges", "method": {"name": "r²SCAN, with Bader's analysis of the density", "program": "our DFT code", "known_error": "In our tests on over 100 crystals, our DFT code's and VASP's mean charges of an element differed by 0.01 e in the median, and by about 0.3 e at most, in perchlorates, where our DFT code's match a calculation with all the electrons."}, "notes": ["A Bader charge is not an oxidation state: in a salt it's usually smaller, and in an alloy it also counts how the atoms share the space.", "Our own script averages the atoms' charges, and gives any maximum of the density on a bond between two like atoms of a non-metal or metalloid to those atoms.", "Electrons between the atoms, as in an electride, count as an atom's unless the density has a maximum there.", "The values leave out spin–orbit coupling."], "structure": {"cell": {"a": 7.499, "c": 2.991}, "sites": [["Hf", "2c", "1/3", "2/3", 0], ["Ag", "1a", 0, 0, 0], ["Zn", "6k", 0.3314, 0, 0.5]], "relaxed_in": "r²SCAN", "starting_structure": "a calculated one from the Alexandria database"}, "values": {"mean_charges_e": {"Hf": 1.26, "Ag": -0.12, "Zn": -0.4}, "mean_basin_volumes_Å3": {"Hf": 15.5, "Ag": 18.2, "Zn": 16.1}}, "ground_state": {"method": "r²SCAN", "program": "our DFT code", "energy_above_hull_meV_per_atom": 43, "magnetic_order": "none"}, "run_times": {"this_property": ["Our DFT code, r²SCAN single point with Bader charges (9 atoms, 833 k-points): 22 s on 4 vCPUs (AMD EPYC)."]}}